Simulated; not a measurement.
{"formula": "SrAl2SiO3N2", "space_group": "P2_12_12_1", "property": "surface energy and band edges", "of": {"face": "(0 0 1)", "termination": "O, with SrAlO at 0.35 Å beneath it as cut"}, "method": {"name": "r²SCAN on a slab, with HSE06 for the band edges that are marked so", "program": "dft", "known_error": "In our tests on ten faces, ionisation energies were on average 0.4 eV off in HSE06 and 0.8 in r²SCAN, and up to 1.1 and 1.7 too low (MgO), and seven faces' affinities 0.3 and 0.4 eV off on average, and up to 0.9 and 1.2; the surface energy is untested."}, "notes": ["Those differ slightly, which adds to the error of any difference between the runs, and can by itself fail a check.", "The cut parts groups that share a corner in the crystal, and leaves the bridging O on only one of them. Such a face may bond again in a way that wasn't found, and lie much lower.", "The band edges are the crystal's own, and leave out the face's states in the gap.", "The cut breaks 5.0 Al–O (1.76 Å), 5.0 Sr–N (3.14 Å) and 5.0 Sr–O (2.50 Å) bonds per nm², besides 5.0 Sr–O (3.20 Å) contacts, for the two new faces together.", "The slab is bare and stoichiometric. A learned potential (PET-OMat) chose its cut and starting positions, from which r²SCAN relaxed it, with its middle held. A reconstruction may have been missed.", "The remaining notes are on the crystal's structure and ground state.", "The gap in r²SCAN is typically 20 to 30% too narrow, by our tests."], "values": {"surface_energy_J_per_m2": 1.48, "ionisation_energy_eV": 5.24, "electron_affinity_eV": 0.78, "ionisation_energy_hse06_eV": 5.86, "electron_affinity_hse06_eV": 0.57, "gap_at_face_eV": 3.14, "filled_surface_states_above_valence_top_eV": 0.57, "empty_surface_states_below_conduction_bottom_eV": 0.76, "tensile_surface_stress_averaged_over_directions_N_per_m": 0.3, "outer_atoms_move_out_from_slab_middle_A": {"O": 0.01}}, "structure": {"cell": {"a": 4.934, "b": 8.066, "c": 11.311}, "sites": [["Sr", "4a", 0.0155, 0.0429, 0.164], ["Al", "4a", 0.0032, 0.1632, 0.8382], ["Al", "4a", 0.0143, 0.4715, 0.0427], ["Si", "4a", 0.0031, 0.2979, 0.5747], ["O", "4a", 0.0452, 0.3466, 0.9169], ["O", "4a", 0.1276, 0.2084, 0.6955], ["O", "4a", 0.1517, 0.3689, 0.1679], ["N", "4a", 0.169, 0.9804, 0.9044], ["N", "4a", 0.21, 0.6565, 0.9922]], "relaxed_in": "r²SCAN", "starting_structure": "a calculated one from the Materials Project", "slab": {"atoms": 72, "thickness_A": 22.6, "surface_cell": {"a": 4.93, "b": 8.07, "gamma": 90.0}}}, "ground_state": {"method": "r²SCAN", "program": "dft", "energy_above_hull_meV_per_atom": 3, "magnetic_order": "none"}, "run_times": {"this_property": ["The learned potential PET-OMat, first guess at the structure, which DFT may not use (36 atoms): 9 s on 4 vCPUs (AMD EPYC).", "The learned potential PET-OMat, screening and relaxations of candidate slabs, 4 runs: from 96 s (at most 128 atoms, 1 face) to 9.7 min (at most 128 atoms, 11 faces) on 16 vCPUs (Intel Xeon), summing to 20 min.", "r²SCAN relaxation in a fixed cell, 8 runs (8 k-points, cell with vacuum): from 19 s (36 atoms, 5 steps) to 1.7 min (108 atoms, 6 steps) on 16 vCPUs (AMD EPYC), summing to 8.6 min.", "r²SCAN single point, 11 runs (cell with vacuum): from 12 s (72 atoms, 3 k-points) to 62 s (108 atoms, 10 k-points) on 16 vCPUs (AMD EPYC), summing to 6.4 min.", "r²SCAN single point, 4 runs (36 atoms): from 27 s (6 k-points, cell with vacuum) to 41 s (40 k-points) on 4 vCPUs (AMD EPYC), summing to 2.3 min.", "r²SCAN single point with band energies, 4 runs (cell with vacuum): from 99 s (72 atoms, 15 k-points, bands at 22 k-points) to 2.9 min (108 atoms, 10 k-points, bands at 18 k-points) on 16 vCPUs (AMD EPYC), summing to 9.4 min.", "r²SCAN single point with band energies, 2 runs (36 atoms, bands at 1 k-point): 16 s (18 k-points) and 24 s (30 k-points) on 4 vCPUs (AMD EPYC).", "HSE06 single point (36 atoms, 18 k-points): 28 s on 16 vCPUs (AMD EPYC).", "HSE06 single point, 4 runs (cell with vacuum): from 4.2 min (36 atoms, 6 k-points) to 22 min (72 atoms, 6 k-points) on 16 vCPUs (AMD EPYC), summing to 63 min.", "Together these used 29 vCPU-hours.", "These runs were for 4 cuts of its faces together."]}}